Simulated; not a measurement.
{"formula": "Tm2Ti2O7", "space_group": "Fd-3m", "property": "point defect", "of": {"defect": "interstitial H"}, "method": {"name": "r²SCAN supercell at one k-point, searched from several starting structures in PBEsol, corrected for its size, and set against HSE06's band edges", "program": "VASP 6.6.1, with our DFT code for the band edges and the permittivity, and pydefect 0.10.1 for the correction", "known_error": "Hydrogen's levels were 0.07 eV from measured ones on average in eight semiconductors, though in wide gaps it came out deep where a shallow state is also seen; formation energies were 0.5 eV off for Schottky and Frenkel pairs, nearly all in halides, and a like calculation of neutral oxygen vacancies was 0.8 eV off."}, "notes": ["Charges from +1 to −3 were calculated, in a supercell of 88 atoms whose images lie 10.0 Å apart. There, at one mean-value k-point, away from Γ, VASP relaxed 18 defect structures with PBEsol, and then, with r²SCAN, the best at each charge that the defect held. A relaxation stops, often at its first step in the second functional, once it is predicted to gain under 4 meV more in the first or 8 meV in the second, and that gain is counted. One that runs out of steps may have up to 50 meV left. The size correction (after Kumagai and Oba) uses a static permittivity of over 200.", "Aligned by the mean electrostatic potential, HSE06's valence-band top lies 0.69 eV below r²SCAN's, and its conduction-band bottom 0.55 eV above r²SCAN's, whose gap is 3.17 eV with the supercell's settings. The 4f electrons of Tm are held in the core, so any band edge, level or trapping that they would bring is left out. Unless it is said below, a deep level stays put while those edges move, so its depth changes by that edge's shift.", "A charge more negative than −1 would be unusual for this defect, and isn't counted. Its last electrons may be trapped on the host's atoms beside it. Whether a charge more negative than −1 is stable isn't known, since that turns on an energy that this method can't give.", "Only its likeliest places were calculated, so a lower one may have been missed. Only the nearest neighbours are listed, so longer bonds may be left out. In such a compound of Ti, HSE06's gap may be too wide as well as too narrow, and the levels' depths err with it. The edges' error also passes into the formation energies of charged states, and of those with a shallow or localised carrier.", "The remaining notes are on the crystal's structure and ground state.", "A real form can lie above another if it is made at high pressure or temperature. DFT can also misrank two forms, as r²SCAN puts rutile above anatase, and hcp Co above bcc.", "Tm is calculated as trivalent, with its 4f electrons held in the core, so their moment and levels are left out. Its PAW file is pslibrary's, regenerated with an added f projector that was set by agreement with VASP.", "Tm's empty 4f level may really lie below the conduction band, and narrow the gap.", "The gap in r²SCAN is usually too narrow, unless a real 4f level lies inside it."], "caution": "Some of these results are doubtful; see the notes after them.", "values": {"host_band_gap_eV": 4.41, "stable_charges": [1, -1], "further_charges_may_be_stable": true, "transition_levels": [{"charges": "+1/-1", "above_valence_band_eV": 3.29, "below_conduction_band_eV": 1.12}], "formation_energy_with_fermi_level_at_valence_band_top_eV": {"+1": -1.78, "0": 1.95, "-1": 4.81}, "formation_energy_with_fermi_level_in_mid_gap_eV": 0.43, "growth_for_these_energies": {"favours_the_defect": "most", "chemical_potentials_from_elements_at_0_K_eV": {"H": -0.71}, "in_equilibrium_with": ["H₂ gas at 1000 K and 1 bar"]}, "capture_of_a_carrier": {"charge_before": -1, "captures": "hole", "zero_phonon_line_eV": 2.86, "relaxation_energy_eV": 2.47, "mean_phonon_energy_meV": null, "huang_rhys_factor": null, "classical_barrier_to_nonradiative_capture_eV": null, "emission_peak_if_radiative_eV": null, "emission_width_at_300_K_eV": null}}, "structure": {"origin_choice": 2, "cell": {"a": 9.996}, "sites": [["Tm", "16c", 0, 0, 0], ["Ti", "16d", 0.5, 0.5, 0.5], ["O", "8a", 0.125, 0.125, 0.125], ["O", "48f", 0.4176, 0.125, 0.125]], "relaxed_in": "r²SCAN", "starting_structure": "a calculated one from the Materials Project"}, "ground_state": {"method": "r²SCAN", "program": "our DFT code", "energy_above_hull_meV_per_atom": 16, "magnetic_order_without_4f_moments": "none"}, "notes_on_the_results": {"notes": ["The level (+1/−1) takes more than one electron at once (negative U), and there the charge 0 lies 0.44 eV higher. It isn't clear whether one of its orbitals shifts with a band edge from r²SCAN to HSE06, which leaves its deepest level unsettled.", "At a charge of +1, it has 1 O at 0.98 Å. At a charge of −1, it has 4 Ti at 2.00 to 2.04 Å and 6 O at 2.22 Å. At a charge of −3, it has 3 Ti at 1.91 Å and 5 O at 2.15 to 2.31 Å.", "At a charge of −1 the defect can capture a hole from the valence-band top, which frees 2.86 eV. The atoms then rearrange, by 6.7 amu^½ Å in mass-weighted distance, and give 2.47 eV to phonons, so the emission peaks at 0.38 eV. Of that relaxation, 0.21 eV is the correction for the cell's size, mostly for the ions' polarisation beyond it. The motion and its forces are only those within the cell. An atom moves by 1.5 Å or more, so that distance is too long if a like site lies nearer. By the forces that set off that motion, the phonons' mean energy is 10 meV, and so the Huang–Rhys factor is 258. That makes the band 0.36 eV wide at half its height in the cold, and 0.85 eV at 300 K. The two states' parabolas cross 0.01 eV up, which is the classical barrier to capture without light. Any error in HSE06's gap passes into these energies. This capture is at the level (0/−1), 2.86 eV above the valence-band top and 1.55 eV below the conduction-band bottom. That isn't among the levels above, since the state at a charge of 0 misses being stable by 0.44 eV where it comes nearest. In that state, with one unpaired electron and 75% of the atoms' spin on three Ti, it has 1 O at 0.98 Å. One pair of parabolas doesn't describe so long a move, so the phonons' energy, the Huang–Rhys factor and the barrier can't be trusted. By these energies so much of what the capture frees goes to phonons that it would hardly give light, so its peak and width are only for information. The hole is taken from its band's edge, though by this method it first traps itself in this crystal, by 0.43 eV, which would lower the zero-phonon line by as much. In our tests in GaN, this method's emission peaks were 0.15 to 0.9 eV too low.", "These numbers aren't settled, and are only for information. With the Fermi level at the valence-band top, the formation energy came out at 9.16 eV at a charge of −2 and 12.14 eV at −3. Counted from the valence-band top, the runs put the level (−1/−3) at 3.66 eV.", "H₂ is taken as no richer than at 1000 K and 1 bar, and all else is at 0 K. Steam and hydrogen's other gaseous compounds are counted only as solids at 0 K, so in a crystal that hydrogen reduces easily the true formation energy is higher. With the Fermi level less than 1.78 eV above the valence-band top its energy is below zero, so it would form until it had pushed the Fermi level back.", "The remaining notes are on the crystal's structure and ground state.", "The crystal lies 16 meV per atom above another structure of this formula, one from the Materials Project in space group P2_1."]}, "run_times": {"this_property": ["Our DFT code, r²SCAN single point (22 atoms, 4×4×4 k-mesh): 8 s on 4 vCPUs (AMD EPYC).", "Our DFT code, HSE06 single point with band energies (22 atoms, 3×3×3 k-mesh, bands at 1 k-point): 32 s on 16 vCPUs (AMD EPYC).", "Our DFT code, r²SCAN single point with band energies (22 atoms, 4×4×4 k-mesh, bands at 4 k-points): 5 s on 4 vCPUs (AMD EPYC).", "Our DFT code, r²SCAN DFPT Γ-point phonons, permittivity and Born charges with their ground state (22 atoms, 4×4×4 k-mesh, 6×6×6 k-mesh for the field's response in a reduced basis): 6.0 min on 16 vCPUs (AMD EPYC).", "pydefect, finite-size charge corrections, 28 runs: 2 to 6 s each on 4 vCPUs, summing to 75 s.", "Its runs, timed or not, include those on the perfect crystal, and any on an element, but not those behind its hull of competing phases."]}}